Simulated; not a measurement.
{"formula": "BaLaCuTe2S", "space_group": "Cmcm", "property": "orbital make-up of the electronic states", "method": {"name": "r²SCAN+rVV10, with Löwdin's projections of the states", "program": "our DFT code", "known_error": "In our tests on 61 crystals, our DFT code and VASP agreed within 0.05 eV on a centre and 1 point on a share nine times in ten, but another choice of orbitals often changes a share by 10 to 60% of itself, and typically moves a centre by 0.1 eV, or by 0.3 for an early metal's d and 0.7 for a metal's p."}, "notes": ["Our DFT code projects the states on free atoms' orbitals, made orthogonal by Löwdin's method, and our own script averages over energy, so counts and shares are approximate.", "A shell's centre is the mean energy of the middle 80% of its filled states, over all its element's atoms, and its marks are the means around their 10% and 90% points. Its count includes its share of the bonds, so a formally empty shell has one too.", "Energies are from the valence-band top, and states are counted down to −12 eV, or −17 for Ba 5p, La 5d, Te 5s, Te 5p and S 3p. A shell may have gaps between its marks, so its centre is a mean and needn't be a level. Weight in a distant band can pull a mark far out, and the centre too.", "The shares of the highest filled and the lowest empty state are means over any states that are degenerate with them. Those within 0.3 eV can differ, since a flatter band nearby can outweigh that state.", "The rest of the states lies in shells that aren't named, such as most elements' outer s, or in no orbital, as between the atoms. Most metals' empty p shells aren't projected on, so their neighbours' counts and shares take in part of that weight.", "The empty d shell of Ba is projected on for the shares, and not for the counts.", "The d shells of Ba and La are wide enough to take in part of the neighbours' states, so their weight in the filled states can be too high.", "The f shell of La is empty in the free atom, so its count is mixed in from other states, and its weight in the filled states depends much on the projection.", "These states are calculated without spin–orbit coupling, which would split Ba 5p and Te 5p.", "The remaining notes are on the crystal's structure and ground state.", "r²SCAN+rVV10 puts Cu's and Ag's filled d levels too high, so such a compound's gap is typically 0.6 to 1.1 eV too narrow, and can close.", "With spin–orbit coupling a gap in r²SCAN+rVV10 is usually too narrow, so it needn't be nearer the real one than the gap without."], "structure": {"cell": {"a": 4.382, "b": 14.683, "c": 10.999}, "sites": [["Ba", "4c", 0, 0.2811, 0.25], ["La", "4a", 0, 0, 0], ["Cu", "4c", 0, 0.5289, 0.25], ["Te", "8f", 0, 0.3527, 0.5702], ["S", "4c", 0, 0.9428, 0.25]], "relaxed_in": "r²SCAN+rVV10", "starting_structure": "a calculated one from the Open Quantum Materials Database"}, "values": {"filled_shells": {"Ba 5p": {"electrons_per_atom": 6.0, "centre_eV": -13.17, "lower_mark_eV": -13.5, "upper_mark_eV": -12.3}, "La 5d": {"electrons_per_atom": 2.0, "centre_eV": null, "lower_mark_eV": null, "upper_mark_eV": -0.8}, "La 4f": {"electrons_per_atom": 0.2, "centre_eV": -1.36, "lower_mark_eV": -3.7, "upper_mark_eV": -0.3}, "Cu 3d": {"electrons_per_atom": 9.8, "centre_eV": -1.79, "lower_mark_eV": -3.0, "upper_mark_eV": -0.7}, "Te 5s": {"electrons_per_atom": 1.8, "centre_eV": -10.34, "lower_mark_eV": -11.0, "upper_mark_eV": -9.0}, "Te 5p": {"electrons_per_atom": 4.9, "centre_eV": -1.96, "lower_mark_eV": -3.5, "upper_mark_eV": -0.6}, "S 3p": {"electrons_per_atom": 5.0, "centre_eV": -3.06, "lower_mark_eV": -4.4, "upper_mark_eV": -1.1}}, "shares_within_0.3_eV_of_the_valence_band_top_percent": {"Te 5p": 51, "Cu 3d": 26, "S 3p": 10, "La 4f": 5, "La 5d": 3, "Ba 5d": 2, "the rest": 3}, "shares_within_0.3_eV_of_the_conduction_band_bottom_percent": {"La 5d": 49, "Ba 5d": 30, "Te 5p": 5, "Cu 3d": 4, "S 3p": 3, "La 4f": 2, "the rest": 7}, "shares_of_the_highest_filled_state_percent": {"Te 5p": 53, "Cu 3d": 24, "S 3p": 15, "La 4f": 6, "Ba 5d": 1, "the rest": 2}, "shares_of_the_lowest_empty_state_percent": {"La 5d": 49, "Ba 5d": 32, "Cu 3d": 6, "S 3p": 4, "Te 5p": 3, "the rest": 6}}, "ground_state": {"method": "r²SCAN+rVV10", "program": "our DFT code", "energy_above_hull_meV_per_atom": 43, "magnetic_order": "none"}, "notes_on_the_results": {"notes": ["Part of La 5d lies far down, among the s bands, which pull its lower mark down to −10.1 eV, and can pull its centre too, which comes out at −3.08 eV, so neither is given as a value.", "The highest energy at which Ba 5p holds most of the states is −12.95 eV, and the next band begins 0.35 eV above that."]}, "run_times": {"this_property": ["Our DFT code, r²SCAN+rVV10 single point with density of states, 2 runs (12 atoms, 147 k-points, 845-point k-mesh for the density of states): 43 to 54 s each on 16 vCPUs (AMD EPYC).", "Of these, the runs added for the analysis of the shells (methods run: r²SCAN+rVV10) used 14 vCPU-minutes.", "Of these, the runs added for the analysis of the band edges (methods run: r²SCAN+rVV10) used 11 vCPU-minutes.", "A calculation may also rest on runs that weren't added for it."]}}